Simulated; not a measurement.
{"formula": "C4H8Br4STe", "space_group": "P-1", "property": "band gap under pressure", "method": {"name": "r²SCAN+rVV10, from cells of slightly less and more volume with the shape and atoms relaxed, at 0 K", "program": "dft", "known_error": "In our tests of r²SCAN on nine mostly stiff crystals without moments, the gap's dE/d ln V was on average 1.0 eV from the measured one and its dE/dP 7 meV per GPa, though a soft crystal's error per GPa can be many times that."}, "notes": ["Its molecules, chains or layers are only weakly bound to one another, so the modulus, and any slope per GPa, is rough.", "The slopes leave out spin–orbit coupling, which can change them.", "The remaining notes are on the crystal's structure and ground state.", "In a crystal of molecules, the gap in r²SCAN+rVV10 was typically 35 to 45% narrower than by G₀W₀ in our tests.", "With spin–orbit coupling a gap in r²SCAN+rVV10 is usually too narrow, so it needn't be nearer the real one than the gap without."], "values": {"gap_slope_with_pressure_meV_per_GPa": -129, "gap_slope_with_log_volume_eV": 1.4, "least_direct_gap_slope_with_log_volume_eV": 1.44, "hydrostatic_bulk_modulus_GPa": 10.9}, "structure": {"cell": {"a": 8.493, "b": 8.588, "c": 8.747, "alpha": 71.33, "beta": 86.51, "gamma": 72.56}, "sites": [["C", "2i", 0.0009, 0.1205, 0.1592], ["C", "2i", 0.0129, 0.2485, 0.2419], ["C", "2i", 0.1826, 0.8527, 0.8653], ["C", "2i", 0.2596, 0.8563, 0.7029], ["H", "2i", -0.0107, 0.3786, 0.1571], ["H", "2i", 0.0612, -0.0109, 0.2359], ["H", "2i", 0.0644, 0.1433, 0.0455], ["H", "2i", 0.1299, 0.2138, 0.3076], ["H", "2i", 0.2059, 0.9525, 0.9048], ["H", "2i", 0.2388, 0.7287, 0.9561], ["H", "2i", 0.2379, 0.9872, 0.6205], ["H", "2i", 0.3914, 0.7901, 0.7099], ["Te", "2i", 0.3567, 0.4008, 0.6876], ["S", "2i", 0.1502, 0.7517, 0.6106], ["Br", "2i", 0.085, 0.325, 0.6935], ["Br", "2i", 0.3516, 0.4813, 0.3374], ["Br", "2i", 0.3515, 0.3654, 0.9902], ["Br", "2i", 0.453, 0.9138, 0.2735]], "relaxed_in": "r²SCAN+rVV10", "starting_structure": "a measured one from the Crystallography Open Database"}, "ground_state": {"method": "r²SCAN+rVV10", "program": "dft", "energy_above_hull_meV_per_atom": 19, "band_gap_eV": 2.22, "band_gap_with_spin_orbit_eV": 2.04, "magnetic_order": "none"}, "notes_on_the_results": {"notes": ["With 2% less and more volume (steps of 0.02 in ln V), and the shape and atoms relaxed, the pressure changes by +0.24 and −0.20 GPa, which is a bulk modulus of 10.9 GPa. Each 1% of volume changes a by 0.29%, b by 0.33% and c by 0.30%, and the angles too.", "The r²SCAN+rVV10 gap changes by −28 meV when squeezed and by +28 meV when stretched, so dE/d ln V is 1.40 eV and dE/dP is −128.7 meV per GPa.", "The least direct gap changes by −29 meV when squeezed and by +29 meV when stretched, so its dE/d ln V is 1.44 eV and its dE/dP is −131.8 meV per GPa."]}, "run_times": {"this_property": ["r²SCAN+rVV10 relaxation in a fixed cell, 11 runs (36 atoms, 80 k-points): from 23 s (1 step) to 2.0 min (7 steps) on 16 vCPUs (Intel Xeon), summing to 14 min.", "r²SCAN+rVV10 single point with band energies, 3 runs (36 atoms, 18 k-points): from 19 s (bands at 68 k-points) to 22 s (bands at 65 k-points) on 16 vCPUs (Intel Xeon), summing to 61 s.", "Together these used 4.0 vCPU-hours."]}}